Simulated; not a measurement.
{"formula": "CsPbI3", "space_group": "Pm-3m", "property": "band gap under pressure", "method": {"name": "r²SCAN+rVV10, from cells of slightly less and more volume with the shape and atoms relaxed, at 0 K", "program": "dft", "known_error": "In our tests of r²SCAN on nine mostly stiff crystals without moments, the gap's dE/d ln V was on average 1.0 eV from the measured one and its dE/dP 7 meV per GPa, though a soft crystal's error per GPa can be many times that."}, "notes": ["The remaining notes are on the crystal's structure and ground state.", "A real form can lie above another if it is made at high pressure or temperature. DFT can also misrank two forms, as r²SCAN puts rutile above anatase, and hcp Co above bcc.", "The ground state's two gaps alone don't show whether spin–orbit coupling has inverted the bands.", "Without spin–orbit coupling, the gap in r²SCAN+rVV10 of a compound of Pb, Bi or Po can be far wider than the real one, as it is in PbTe and Bi₂Te₃.", "With spin–orbit coupling a gap in r²SCAN+rVV10 is usually too narrow, unless the bands are inverted, so it needn't be nearer the real one than the gap without."], "caution": "Some of these results are doubtful; see the notes after them.", "values": {"gap_slope_with_pressure_meV_per_GPa": -196, "gap_slope_with_log_volume_eV": 3.62, "least_direct_gap_slope_with_log_volume_eV": 3.62, "hydrostatic_bulk_modulus_GPa": 18.5}, "measured": ["Measured on CsPbI3 (Pnma): bulk modulus 14 GPa (powder, synchrotron XRD in a diamond anvil cell).", "Measured on CsPbI3 (orthorhombic Pnma): bulk modulus 27.7 GPa (298 K, synchrotron XRD)."], "structure": {"cell": {"a": 6.269}, "sites": [["Cs", "1a", 0, 0, 0], ["Pb", "1b", 0.5, 0.5, 0.5], ["I", "3c", 0, 0.5, 0.5]], "relaxed_in": "r²SCAN+rVV10", "starting_structure": "a calculated one from the Materials Project"}, "ground_state": {"method": "r²SCAN+rVV10", "program": "dft", "energy_above_hull_meV_per_atom": 59, "band_gap_eV": 1.58, "band_gap_with_spin_orbit_eV": 0.27, "magnetic_order": "none"}, "notes_on_the_results": {"notes": ["With 2% less and more volume (steps of 0.02 in ln V), and the shape and atoms relaxed, the pressure changes by +0.39 and −0.35 GPa, which is a bulk modulus of 18.5 GPa.", "The r²SCAN+rVV10 gap changes by −74 meV when squeezed and by +70 meV when stretched, so dE/d ln V is 3.62 eV and dE/dP is −196.0 meV per GPa.", "The gap stays direct, so the least direct gap has nearly the same slope.", "Spin–orbit coupling more than halves the gap in r²SCAN+rVV10, so these values, which leave it out, may be far off.", "The remaining notes are on the crystal's structure and ground state.", "The crystal lies 59 meV per atom above another structure of this formula, a measured one (COD 4127358) in space group Pnma."]}, "run_times": {"this_property": ["r²SCAN+rVV10 relaxation in a fixed cell, 3 runs (5 atoms, 256 k-points, 1 step): 8 to 9 s each on 4 vCPUs (AMD EPYC), summing to 25 s.", "r²SCAN+rVV10 single point with band energies, 3 runs (5 atoms, 54 k-points, bands at 26 k-points): 6 to 7 s each on 4 vCPUs (AMD EPYC), summing to 19 s.", "Together these used 2.9 vCPU-minutes."]}}